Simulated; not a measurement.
{"stack_from_the_bottom_up": "Mo(110) | 1 atomic plane of Ta(110) | Mo(110)", "subject": "The electrical resistance and the adhesion of a thin crystalline layer between two conductors, as at the floor of a via in a chip's wiring.", "series": ["Conductors on both sides of 1 atomic plane of Ta(110) (what changes is the conductor, and with it the match of the lattices)", "Films of Ta(110) between two crystals of Mo(110) (what changes is the film's thickness)"], "method": {"structure": "Plane-wave PAW r²SCAN in our DFT code, at 0 K, with a smooth cutoff centred on 450 eV and no spin–orbit coupling. The slab has 44 atoms and 29 Å², with vacuum beyond it and a dipole correction. Its crystals share one plane lattice, at which each bulk was relaxed along the normal. Each lead's outer planes keep that bulk's spacing, and the upper ones move as one block. The rest was relaxed with 30 k-points in the plane and 0.2 eV of Gaussian smearing, without spin.", "search": "The learned potentials PET-MAD-XS and PET-MAD proposed forms, in 360 relaxations and short anneals. Those varied each crystal's translation and twin, and the number of each lead's atoms at its face (by whole formula units), which come from or go to its bulk. 2 of 2 independent searches ended within 0.01 J/m² of PET-MAD's lowest. r²SCAN relaxed 1 form, and the lowest that kept both leads' crystals whole is given. The faces, their terminations and orientation, and the repeat were chosen, and not searched. The interfaces were kept sharp, so mixing and reaction weren't tried.", "resistance": "Landauer transmission at zero bias between two semi-infinite perfect crystals, from plane-wave PAW DFT in our DFT code, in r²SCAN, PBEsol and LAK (the meta-GGA of Lebeda, Aschebrock and Kümmel), all on one structure. The junction's potential comes from a slab of 84 atoms, with about 15 Å or more of each crystal, k-points that span 38 Å or more, a Gaussian smearing of 0.1 eV and no search for lower electronic states. Each crystal's potential comes from a bulk run of its own. The plane waves fade out smoothly around 450 eV in r²SCAN, 300 eV in PBEsol and 570 eV in LAK. The conductance per area, G, is averaged over the electrons' energies at 300 K, with the atoms at rest, and is summed over 164 inequivalent k-points in r²SCAN, on a fixed mesh of 18×18. With G₁ and G₂ the perfect crystals' ballistic conductances, the specific resistance is 1/G − (1/G₁ + 1/G₂)/2, a formula that takes the arriving electrons' directions to be randomised. 1 fΩ m² is 10⁻¹⁵ Ω m².", "adhesion": "The work of adhesion parts two materials. A bare lead is left with a perfect, pure face, for which any atoms come from or go to its bulk, and a film stays on its other side. The stack has the same layers from both ends, so only its upper side was parted. Each half keeps the stack's plane lattice, and was shaken and relaxed by r²SCAN, with no search for reconstructions. The energies are single points with 58 k-points and 0.15 eV of smearing, extrapolated to none, each with a search for lower electronic states, which tries other magnetic orders in r²SCAN only. PBEsol and RPBE use r²SCAN's structures, scaled evenly to their own mean volume of the two leads."}, "checks_and_errors": {"resistance": "This method missed its lab check. On sharp joins of 27 pairs of elemental metals, the main method differed from the resistances measured in cold, mostly sputtered multilayers by a factor of 1.8 on average, with 16 too high, and several off by over threefold. A magnet counted by a quarter of the sum of its two spins' resistances. Without the 4 pairs that mix most in those samples the mean factor was 1.6. Where two pairs' measurements differ by over 75%, it ordered them rightly 83% of the time. Through a layer of h-BN it was many orders of magnitude under the one measurement, whose transferred sheet may not have been in clean contact. We found no usable measurement for a conducting liner, a residue or a compound's join. As a second code, SIESTA with TBtrans repeated 88 of our smaller junctions in PBEsol, on the same structures and by the same formula. Of those, 53 had a liner or residue, and 81 were drawn at random. It gave no result on 2 more. It hadn't finished 2 more. Our DFT code's whole resistance differed from SIESTA's by a median 1.9%, and by at most 17%.", "adhesion": "Works of adhesion missed our lab check, on 12 similar pairs, nearly all with Cu. Clean cells at 0 K differed from the measurements, most of which were made hot, by 99% of their size on average (10 too high).", "our_tests_of_these_stacks": "In 12 stacks, longer leads with refined k-points moved the resistance by under 4%, but by 9% through graphene. In eight, denser k-points moved the work by under 1%. Relaxing 4 Å more of each lead moved the work by up to 3%, and the resistance by up to 4% in six joins and by 5, 9 and 21% through three crystalline films. In 11 such stacks drawn at random, a search of twice the effort from another seed found a form over 0.01 J/m² lower once, by 0.08 J/m². The match matters more: Mo(001) | TiN(001) | Mo(001) had about three times the resistance and twice the adhesion with Mo[100] along TiN[110], atom for atom, as with their cube axes aligned, at 8:9 cells.", "limits": "The film has no vacancies or grain boundaries, and its atoms are at rest, so it lacks a real film's own resistivity, and its resistance needn't rise with its thickness. A real liner is often amorphous, off its formula or oxidised. A small repeat has no widely spaced misfit dislocations, and fixes the crystals' orientation and strain."}, "layers_in_r²SCAN": {"lower Mo": {"crystal": "bcc", "surface_cells": 4, "principal_strains_in_the_plane_percent": [1.6, 1.6], "strain_along_the_normal_percent": -1.4}, "Ta": {"crystal": "bcc", "surface_cells": 4, "principal_strains_in_the_plane_percent": [-3.1, -3.1], "height_from_its_lowest_atom_to_its_highest_A": 0.0, "mean_and_largest_distance_of_an_atom_from_its_crystal's_site_A": [0.0, 0.0], "least_angle_between_its_closest_rows_and_those_of_the_crystal_below_deg": 0}, "upper Mo": {"crystal": "bcc", "surface_cells": 4, "principal_strains_in_the_plane_percent": [1.6, 1.6], "strain_along_the_normal_percent": -1.4, "least_angle_between_its_closest_rows_and_those_of_the_crystal_below_deg": 0}, "atoms_added_to_the_lower_and_the_upper_lead's_perfect_face": [0, 0]}, "resistance": {"by_method": {"r²SCAN": {"specific_resistance_fOhm_m2": 0.453, "conductance_per_fOhm_m2": 0.7463, "perfect_crystal's_ballistic_conductance_per_fOhm_m2": 1.13, "percent_of_channels_reflected": 33.8, "change_in_the_resistance_on_every_other_k_point_percent": -3.9}, "PBEsol": {"specific_resistance_fOhm_m2": 0.393, "conductance_per_fOhm_m2": 0.8011, "perfect_crystal's_ballistic_conductance_per_fOhm_m2": 1.17, "percent_of_channels_reflected": 31.5, "program's_estimate_of_the_k_sum's_error_in_the_conductance_percent": 0.6}, "LAK": {"specific_resistance_fOhm_m2": 0.501, "conductance_per_fOhm_m2": 0.7012, "perfect_crystal's_ballistic_conductance_per_fOhm_m2": 1.08, "percent_of_channels_reflected": 35.2, "change_in_the_resistance_on_every_other_k_point_percent": -2.8}}, "range_across_methods_as_percent_of_their_mean": 24.2, "what_it_adds_to_a_via_of_10_by_10_nm_in_r²SCAN_ohm": 4.53}, "adhesion": {"Ta | upper Mo": {"work_of_adhesion_J_m2": {"r²SCAN": 6.09, "PBEsol": 6.24, "RPBE": 5.32}, "work_functions_of_the_parted_faces_in_r²SCAN_eV": {"lower half": 4.81, "upper half": 4.44}}}, "with_copper_for_comparison": {"Cu(111) | 1 atomic plane of Ta(110) | Cu(111)": {"specific_resistance_fOhm_m2": {"r²SCAN": 0.983, "PBEsol": 0.976, "LAK": 0.995}, "work_of_adhesion_J_m2": {"r²SCAN": 3.96, "PBEsol": 4.15, "RPBE": 3.23}}}, "bonds_and_charges_in_r²SCAN": {"lower Mo | Ta": {"spacing_of_the_two_first_layers_A": 2.28, "their_ranges_of_heights_A": [0.0, 0.0], "pairs_of_the_two_materials": {"Mo-Ta": {"shortest_A": 2.79, "within_3.48_A": {"per_nm2": 55.2, "mean_A": 3.0}}}, "atoms_at_the_interface": {"lower Mo": {"Mo": {"atoms": 4, "mean_bader_charge_e": -0.16}}, "Ta": {"Ta": {"atoms": 4, "mean_bader_charge_e": 0.33}}}}, "Ta | upper Mo": {"spacing_of_the_two_first_layers_A": 2.28, "their_ranges_of_heights_A": [0.0, 0.0], "pairs_of_the_two_materials": {"Ta-Mo": {"shortest_A": 2.79, "within_3.48_A": {"per_nm2": 55.2, "mean_A": 3.0}}}, "atoms_at_the_interface": {"Ta": {"Ta": {"atoms": 4, "mean_bader_charge_e": 0.33}}, "upper Mo": {"Mo": {"atoms": 4, "mean_bader_charge_e": -0.16}}}}, "the leads' deeper relaxed planes": {"lower Mo": {"Mo": {"atoms": 8, "mean_bader_charge_e": 0.0}}, "upper Mo": {"Mo": {"atoms": 8, "mean_bader_charge_e": 0.0}}}, "net_bader_charge_e_per_nm2": {"lower Mo": -2.2, "Ta": 4.5, "upper Mo": -2.2}}, "structure": {"about": "The relaxed slab. Its first 8 atoms and its next 8 are perfect crystal, which the lower and the upper lead continue.", "cell_A": [[5.5462, 0.0, 0.0], [-1.8488, 5.229, 0.0], [0.0, 0.0, 36.0]], "atoms_A": [["Mo", 0.0, 0.0, 8.696], ["Mo", -0.924, 2.615, 8.696], ["Mo", 2.773, 0.0, 8.696], ["Mo", 1.849, 2.615, 8.696], ["Mo", 0.924, 1.307, 6.5], ["Mo", 0.0, 3.922, 6.5], ["Mo", 3.698, 1.307, 6.5], ["Mo", 2.773, 3.922, 6.5], ["Mo", 1.849, 2.615, 26.425], ["Mo", 2.773, 0.0, 26.425], ["Mo", -0.924, 2.615, 26.425], ["Mo", 0.0, 0.0, 26.425], ["Mo", 2.773, 3.922, 28.62], ["Mo", 3.698, 1.308, 28.62], ["Mo", 0.0, 3.922, 28.62], ["Mo", 0.925, 1.308, 28.62], ["Mo", 0.925, 1.307, 15.278], ["Mo", 0.0, 3.922, 15.278], ["Mo", 3.698, 1.308, 15.278], ["Mo", 2.773, 3.922, 15.278], ["Mo", 1.849, 2.614, 13.097], ["Mo", 2.774, 0.0, 13.098], ["Mo", -0.924, 2.614, 13.097], ["Mo", 0.001, 0.0, 13.097], ["Mo", 2.773, 3.922, 10.901], ["Mo", 3.698, 1.307, 10.901], ["Mo", 0.0, 3.922, 10.901], ["Mo", 0.925, 1.307, 10.901], ["Ta", 1.849, 2.615, 17.56], ["Ta", 2.774, 0.0, 17.56], ["Ta", -0.924, 2.615, 17.56], ["Ta", 0.0, 0.0, 17.56], ["Mo", 2.774, 3.922, 19.842], ["Mo", 3.698, 1.308, 19.842], ["Mo", 0.001, 3.923, 19.842], ["Mo", 0.925, 1.308, 19.842], ["Mo", 0.001, 0.001, 22.023], ["Mo", -0.924, 2.616, 22.023], ["Mo", 2.774, 0.001, 22.023], ["Mo", 1.849, 2.616, 22.023], ["Mo", 0.925, 1.308, 24.219], ["Mo", 0.001, 3.923, 24.219], ["Mo", 3.698, 1.308, 24.219], ["Mo", 2.774, 3.923, 24.219]]}, "run_times": ["r²SCAN relaxation of a bulk crystal, in our DFT code, 2 runs (1 atoms): 4 to 5 s each on 8 vCPUs (AMD EPYC).", "r²SCAN relaxation of the bulk crystals on their common plane lattice, in our DFT code (1 atoms): 39 s on 16 vCPUs (AMD EPYC).", "search for the stack's forms with the learned potentials PET-MAD-XS and PET-MAD, 2 runs (44 atoms): 170 to 175 s each on 16 vCPUs (AMD EPYC).", "r²SCAN relaxation of the stack, in our DFT code (44 atoms): 335 s on 16 vCPUs (Intel Xeon).", "r²SCAN single point, in our DFT code, 3 runs (20 to 44 atoms): 238 to 764 s each on 16 vCPUs (AMD EPYC, Intel Xeon 6975P-C).", "r²SCAN relaxation of one of the parted halves, in our DFT code, 2 runs (20 to 24 atoms): 40 to 67 s each on 16 vCPUs (Intel Xeon 6975P-C).", "PBEsol relaxation of a bulk crystal, in our DFT code (1 atoms): 6 s on 8 vCPUs (AMD EPYC).", "PBEsol single point, in our DFT code, 3 runs (20 to 44 atoms): 213 to 394 s each on 16 vCPUs (Intel Xeon).", "RPBE relaxation of a bulk crystal, in our DFT code (1 atoms): 6 s on 8 vCPUs (AMD EPYC).", "RPBE single point, in our DFT code, 3 runs (20 to 44 atoms): 181 to 315 s each on 16 vCPUs (Intel Xeon, Intel Xeon 6975P-C).", "r²SCAN transmission in our DFT code (84 atoms): 55 s on one H100.", "PBEsol transmission in our DFT code, 2 runs (84 atoms): 42 to 122 s each on one H100.", "LAK transmission in our DFT code (84 atoms): 51 s on one H100."]}